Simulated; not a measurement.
{"formula": "SrCa7Mn6Al2O20", "space_group": "P1", "property": "effective masses", "method": {"name": "r²SCAN+U without spin–orbit coupling or phonons, as the bare bands' conductivity masses, averaged over each edge's carriers at 300 K", "program": "The DFT code and BoltzTraP2 26.3.1", "known_error": "We have no test on magnets, whose masses depend strongly on the functional and the U."}, "notes": ["A carrier's mass is the harmonic mean over directions.", "The distance to the next band is the least at one k-point, among the states within 0.1 eV of the edge.", "A density-of-states mass is that of one band with both spins which would hold as many carriers.", "The moments are held in their order, which a real crystal may have lost at 300 K. Another order, even of nearly the same energy, can halve or double a heavy mass.", "These masses can depend strongly on the U, and with the same U two codes differed by a quarter in one of our tests. Real carriers in such a crystal may hop as small polarons, which are left out.", "Coordinates of k are in the reciprocal axes of the conventional cell.", "The remaining notes are on the crystal's structure and ground state.", "In our tests on oxides, the gap in r²SCAN with a U missed measured ones by 0.5 eV on average, and was about as often too wide as too narrow.", "r²SCAN+U can choose the wrong magnetic order, or give one to a crystal that really has none."], "caution": "Some of these results are doubtful; see the notes after them.", "structure": {"cell": {"a": 7.543, "b": 7.628, "c": 7.578, "alpha": 90.18, "beta": 89.87, "gamma": 90.08}, "sites": [["Sr", "1a", 0.0006, -0.0043, -0.0044], ["Ca", "1a", -0.0006, 0.5312, 0.4675], ["Ca", "1a", 0.0001, 0.9868, 0.4767], ["Ca", "1a", 0.4981, 0.5098, 0.932], ["Ca", "1a", 0.4998, 0.9982, 0.4836], ["Ca", "1a", 0.5008, 0.526, 0.4659], ["Ca", "1a", 0.5015, 0.0193, 0.9687], ["Ca", "1a", 0.9991, 0.5222, 0.0219], ["Mn", "1a", 0.2543, 0.754, 0.7161], ["Mn", "1a", 0.2573, 0.755, 0.2243], ["Mn", "1a", 0.266, 0.2525, 0.2313], ["Mn", "1a", 0.7457, 0.7539, 0.7167], ["Mn", "1a", 0.7351, 0.2529, 0.2324], ["Mn", "1a", 0.7437, 0.755, 0.2251], ["Al", "1a", 0.2229, 0.2711, 0.7586], ["Al", "1a", 0.7775, 0.2724, 0.7595], ["O", "1a", 0.0002, 0.7703, 0.2552], ["O", "1a", 0.0002, 0.233, 0.2657], ["O", "1a", 0.2326, 0.7355, 0.9701], ["O", "1a", 0.2487, 0.0684, 0.6576], ["O", "1a", 0.2912, 0.4695, 0.6711], ["O", "1a", 0.2891, 0.0017, 0.2083], ["O", "1a", 0.2962, 0.7649, 0.4656], ["O", "1a", 0.3155, 0.2619, 0.9689], ["O", "1a", 0.2466, 0.5015, 0.242], ["O", "1a", 0.5001, 0.7844, 0.7571], ["O", "1a", 0.5004, 0.261, 0.3308], ["O", "1a", 0.7046, 0.7675, 0.4659], ["O", "1a", 0.7497, 0.0686, 0.6611], ["O", "1a", 0.712, 0.4699, 0.6685], ["O", "1a", 0.759, 0.5018, 0.2469], ["O", "1a", 0.6847, 0.2674, 0.9704], ["O", "1a", 0.7663, 0.7334, 0.9709], ["O", "1a", 0.7102, 0.0018, 0.2042], ["O", "1a", 1, 0.7526, 0.6866], ["O", "1a", 1.0004, 0.2998, 0.807]], "relaxed_in": "r²SCAN+U (U = 1.7 eV on Mn)", "starting_structure": "a calculated one from the Materials Project"}, "values": {"electron_mass_mₑ": 0.69, "electron_masses_by_direction_mₑ": {"at 3° from the normal to the ac plane": 0.43, "at 3° from a": 0.55, "along c": 4.6}, "electron_density_of_states_mass_mₑ": 0.57, "effective_density_of_conduction_states_at_300_K_per_cm3": 1.1e+19, "conduction_bottom_at": "Γ", "distance_to_the_next_conduction_band_of_its_spin_eV": 0.64, "distance_to_the_conduction_bottom_of_the_other_spin_eV": 0.68, "hole_mass_mₑ": 2.4, "hole_masses_by_direction_mₑ": {"at 12° from b": 1.2, "at 12° from the normal to the ab plane": 3.1, "at 3° from the normal to the bc plane": 10}, "hole_density_of_states_mass_mₑ": 2.3, "effective_density_of_valence_states_at_300_K_per_cm3": 8.8e+19, "valence_top_at": "zone-boundary point k = (0.5, −0.5, 0.5)", "distance_to_the_next_valence_band_of_its_spin_eV": 0.01, "distance_to_the_valence_top_of_the_other_spin_eV": 0.03}, "ground_state": {"method": "r²SCAN+U", "program": "dft", "energy_above_hull_meV_per_atom": 77, "magnetic_order": "ferrimagnetic"}, "notes_on_the_results": {"notes": ["The gap of these bands, 0.65 eV, is well under HSE06's, 1.95, but HSE06 can overstate the gaps of such compounds, so either may be the nearer.", "The remaining notes are on the crystal's structure and ground state.", "The crystal's relaxation moved far from the starting structure.", "The crystal's structure is within 0.1 Å of space group Pm."]}, "run_times": {"this_property": ["r²SCAN+U single point with band energies, 7 runs (36 atoms, 96 k-points, spin-polarised): from 3.4 min (bands at 261 k-points) to 6.1 min (bands at 160 k-points) on 16 vCPUs, summing to 33 min.", "BoltzTraP2, band interpolation and Boltzmann transport (36 atoms, 7 bands, 592 irreducible k-points): 6 s on 4 vCPUs (AMD EPYC).", "Together these used 8.9 vCPU-hours."]}}